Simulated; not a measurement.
{"formula": "RbC8", "space_group": "Fddd", "property": "sound speeds, the Debye temperature, and rough estimates of the thermal conductivity", "method": {"name": "Christoffel's equation for sound, starting from the crystal as relaxed in optB88-vdW", "program": "VASP 6.6.1", "run_in": "optB88-vdW", "by_quantity": ["Debye temperature, longitudinal speed of sound, transverse speed of sound: optB88-vdW, from the elastic constants"], "in_general": "The elastic constants, from strained cells in the ground state's own method, give the speeds and the Debye temperature. Cahill's model gives the conductivity of a glass, and Slack's formula a rough one for the crystal, with no scattering calculated and the anharmonicity guessed from Poisson's ratio. In our test on 51 measured crystals, with r²SCAN's elastic constants, Slack's was typically off by a factor of 2.6, either way. The ground state's own program gives the stresses. Our own scripts fit the elastic constants to them, and apply the published formulas."}, "structure": {"origin_choice": 2, "cell": {"a": 4.965, "b": 8.6, "c": 22.559}, "sites": [["Rb", "8a", 0.125, 0.125, 0.125], ["C", "32h", 0.1251, 0.2917, 0], ["C", "32h", 0.125, 0.2917, 0.5013]], "relaxed_in": "optB88-vdW", "starting_structure": "a calculated one from the Alexandria database"}, "values": {"longitudinal_sound_speed_of_a_polycrystal_in_km/s": 8.79, "shear_sound_speed_of_a_polycrystal_in_km/s": 5.28, "Debye_mean_of_the_sound_speeds_in_km/s": 2.72, "highest_sound_speed_in_any_direction_in_km/s": 15.49, "lowest_sound_speed_in_any_direction_in_km/s": 1.25, "acoustic_impedance_of_a_polycrystal_in_MRayl": 22.0, "Debye_temperature_from_the_elastic_constants_in_K": 341, "least_lattice_thermal_conductivity_at_300_K_by_Cahill's_model_in_W/(m_K)": 1.4, "lattice_thermal_conductivity_at_300_K_by_Slack's_formula_in_W/(m_K)": null}, "notes_on_the_results": {"notes": ["Sound, from the elastic constants by VASP's optB88-vdW: in a polycrystal 8.79 km/s lengthwise and 5.28 in shear, from a bulk modulus of 100 GPa, a shear modulus of 69.8 GPa and a density of 2.50 g/cm³. Its acoustic impedance is 22.0 MRayl.", "The three waves' speeds in km/s are 15.49, 10.14 and 1.25 along a; 15.48, 10.14 and 1.38 along b; 4.19, 1.38 and 1.25 along c. Over all directions they range from 1.25 to 15.49.", "Debye temperature: 341 K, from a mean speed of 2.72 km/s, which is over the single crystal's directions and weights the slowest waves most.", "Cahill's model gives 1.40 W/(m K) at 300 K for the conductivity that its lattice would have as a glass, which is roughly the least that it could have.", "In optB88-vdW it is a metal, whose electrons carry and scatter heat, so Slack's estimate is left out."]}, "run_times": {"this_calculation": ["The learned potential PET-OMat, finite-difference Hessian to precondition DFT's relaxation, 6 runs (18 atoms): 16 to 17 s each on 4 vCPUs (AMD EPYC), summing to 98 s.", "VASP, optB88-vdW relaxation in a fixed cell for the elastic constants, 6 runs (18 atoms, 12×12×12 k-mesh): from 35 min (3 steps) to 80 min (5 steps) on 32 vCPUs, summing to 5.8 h.", "Together these used 187 vCPU-hours."]}}